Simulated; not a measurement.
{"formula": "TiCuSn", "space_group": "P6_3/mmc", "property": "orbital make-up of the electronic states", "method": {"name": "r²SCAN, with Löwdin's projections of the states", "program": "our DFT code", "known_error": "In our tests on 61 crystals, our DFT code and VASP agreed within 0.05 eV on a centre and 1 point on a share nine times in ten, but another choice of orbitals often changes a share by 10 to 60% of itself, and typically moves a centre by 0.1 eV, or by 0.3 for an early metal's d and 0.7 for a metal's p."}, "notes": ["Our DFT code projects the states on free atoms' orbitals, made orthogonal by Löwdin's method, and our own script averages over energy, so counts and shares are approximate.", "A shell's centre is the mean energy of the middle 80% of its filled states, over all its element's atoms, and its marks are the means around their 10% and 90% points. Its count includes its share of the bonds, so a formally empty shell has one too.", "Energies are from the Fermi level, and states are counted down to −12 eV, or −17 for Ti 3d, Sn 5s and Sn 5p. A shell may have gaps between its marks, so its centre is a mean and needn't be a level. Weight in a distant band can pull a mark far out, and the centre too.", "Densities of states are of both spins, and are converged to about 5%, except beside narrow peaks and in dips. Those at the Fermi level are averaged over about 0.1 eV, so beside a steep edge they take in its tail.", "The rest of the states lies in shells that aren't named, such as most elements' outer s, or in no orbital, as between the atoms. Most metals' empty p shells aren't projected on, so their neighbours' counts and shares take in part of that weight.", "These states are calculated without spin–orbit coupling, which would split Sn 5p."], "caution": "The crystal's structure or ground state is in some doubt; see the notes after the results.", "values": {"filled_shells": {"Ti 3d": {"electrons_per_atom": 3.0, "centre_eV": -1.71, "lower_mark_eV": -5.0, "upper_mark_eV": -0.4}, "Cu 3d": {"electrons_per_atom": 9.7, "centre_eV": -3.75, "lower_mark_eV": -4.6, "upper_mark_eV": -2.7}, "Sn 5s": {"electrons_per_atom": 1.4, "centre_eV": -8.56, "lower_mark_eV": -10.2, "upper_mark_eV": -4.1}, "Sn 5p": {"electrons_per_atom": 3.3, "centre_eV": -3.65, "lower_mark_eV": -6.3, "upper_mark_eV": -1.2}}, "states_at_the_fermi_level_per_eV_per_atom": 0.36, "mean_states_per_eV_per_atom_in_ranges_from_the_fermi_level": {"−1.5 to 0 eV": 0.58, "−0.3 to 0 eV": 0.35, "0 to 0.3 eV": 0.55, "0 to 1.5 eV": 0.91}, "shares_at_the_fermi_level_percent": {"Ti 3d": 80, "Sn 5p": 6, "Cu 3d": 6, "the rest": 8}, "states_at_the_fermi_level_per_eV_per_atom_of_its_element": {"Ti 3d": 0.85, "Cu 3d": 0.064, "Sn 5s": 0.005, "Sn 5p": 0.065}}, "structure": {"cell": {"a": 4.397, "c": 5.96}, "sites": [["Ti", "2a", 0, 0, 0], ["Cu", "2c", "1/3", "2/3", 0.25], ["Sn", "2d", "1/3", "2/3", 0.75]], "relaxed_in": "r²SCAN", "starting_structure": "a calculated one from the Open Quantum Materials Database"}, "ground_state": {"method": "r²SCAN", "program": "our DFT code", "energy_above_hull_meV_per_atom": 12, "magnetic_order": "antiferromagnetic", "kind_of_order_is_decided_in_this_method": false}, "notes_on_the_results": {"notes": ["Within 1.5 eV of the Fermi level the density of states, per eV and atom and averaged over about 0.1 eV, is highest (1.36) at +0.40 eV. Within 1.5 eV of the Fermi level it is lowest (0.33) at −0.05 eV.", "The remaining notes are on the crystal's structure and ground state.", "The crystal's relaxation began in space group Pnma with 12 atoms in the primitive cell, and ended within 0.03 Å of the higher symmetry of space group P6_3/mmc.", "The magnetic order is undecided, since the lowest states are too close to rank with confidence. Only some starts reach its moments, and DFT often gives such a metal moments that the real one lacks, so this one's may not be real."]}, "run_times": {"this_property": ["Our DFT code, r²SCAN single point with density of states (12 atoms, 240 k-points, 1,485-point k-mesh for the density of states, spin-polarised): 2.0 min on 16 vCPUs (Intel Xeon)."]}}